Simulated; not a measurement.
{"formula": "Cs2Pd3Te4", "space_group": "Fmmm", "property": "Bader charges", "method": {"name": "r²SCAN+rVV10, with Bader's analysis of the density", "program": "our DFT code", "known_error": "In our tests on over 100 crystals, our DFT code's and VASP's mean charges of an element differed by 0.01 e in the median, and by about 0.3 e at most, in perchlorates, where our DFT code's match a calculation with all the electrons."}, "notes": ["A Bader charge is not an oxidation state: in a salt it's usually smaller, and in an alloy it also counts how the atoms share the space.", "Our own script averages the atoms' charges, and gives any maximum of the density on a bond between two like atoms of a non-metal or metalloid to those atoms.", "The values leave out spin–orbit coupling.", "The remaining notes are on the crystal's structure and ground state.", "Without spin–orbit coupling, a narrow gap in r²SCAN+rVV10 of a compound of Sb, Te, Hg or Tl can be too wide as well as too narrow."], "values": {"mean_charges_e": {"Cs": 0.77, "Pd": -0.2, "Te": -0.24}, "mean_basin_volumes_Å3": {"Cs": 38.0, "Pd": 22.5, "Te": 37.7}}, "structure": {"cell": {"a": 6.856, "b": 11.905, "c": 14.433}, "sites": [["Cs", "8i", 0, 0, 0.3569], ["Pd", "4a", 0, 0, 0], ["Pd", "8e", 0.25, 0.25, 0], ["Te", "16m", 0, 0.1667, 0.1201]], "relaxed_in": "r²SCAN+rVV10", "starting_structure": "a calculated one, made by putting other elements into a structure from the Materials Project or the Crystallography Open Database and relaxing it with the learned potential PET-OMat"}, "ground_state": {"method": "r²SCAN+rVV10", "program": "our DFT code", "energy_above_hull_meV_per_atom": 0, "magnetic_order": "none"}, "run_times": {"this_property": ["Our DFT code, r²SCAN+rVV10 single point with Bader charges (9 atoms, 160 k-points): 68 s on 4 vCPUs (Intel Xeon)."]}}